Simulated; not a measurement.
{"formula": "Cs3CdCl5", "space_group": "I4/mcm", "property": "Seebeck coefficient against doping and temperature", "of": {"carriers": "electrons"}, "method": {"name": "Boltzmann equation at a constant relaxation time, on r²SCAN's bands with spin–orbit coupling and without rVV10", "program": "The DFT code and BoltzTraP2 26.3.1", "known_error": "In our only tests with gaps over 1 eV in r²SCAN, on three oxides and TiCoSb, whose gaps reach 2.2 eV, it fell short of all 14 measured coefficients, typically by a third."}, "notes": ["BoltzTraP2 interpolated the bands from 61 k-points that symmetry leaves distinct, and misses further points near the edges by about 3 meV.", "Each mass is that of one parabolic band with as many electrons and the same conductivity or Seebeck coefficient.", "The values without an axis are for grains of all orientations side by side.", "While one sign of carrier conducts, the coefficient depends on how the relaxation time changes with energy, and not on its length. The second set of values has scattering in proportion to the density of states, which in doped crystals missed measurements by more, nearly always falling short, and sometimes had the wrong sign.", "The highest power factor is sought among the dopings of 10¹⁷ to 10²¹ per cm³ that give the coefficient the carriers' own sign, and leave the Fermi level within 0.5 eV of the gap.", "Doping only moves the Fermi level in the static crystal's bands, which is crude at 10²¹ per cm³. Phonon drag and polarons are left out, and whether the crystal can be so doped or so heated isn't calculated.", "The remaining notes are on the crystal's structure and ground state.", "The gap of a halide in r²SCAN+rVV10 is typically 25 to 35% too narrow, by our tests."], "structure": {"cell": {"a": 9.035, "c": 15.183}, "sites": [["Cs", "4a", 0, 0, 0.25], ["Cs", "8h", 0.156, 0.656, 0], ["Cd", "4b", 0, 0.5, 0.25], ["Cl", "4c", 0, 0, 0], ["Cl", "16l", 0.1532, 0.6532, 0.3479]], "relaxed_in": "r²SCAN+rVV10", "starting_structure": "a calculated one from the Materials Cloud three-dimensional crystals database, as copied in the data set Massive Atomic Diversity"}, "values": {"net_doping_per_cm3": [1e+18, 1e+19, 1e+20, 1e+21], "seebeck_coefficient_microvolt_per_K": {"300 K": [-420, -229, -78, -12], "600 K": [-512, -316, -139, -17], "900 K": [-566, -368, -181, -27]}, "seebeck_coefficient_with_scattering_by_density_of_states_microvolt_per_K": {"300 K": [-368, -181, -45, 19], "600 K": [-456, -262, -90, 30], "900 K": [-507, -310, -125, 27]}, "seebeck_coefficient_by_axis_microvolt_per_K": {"a": {"300 K": [-420, -229, -78, -14], "600 K": [-513, -317, -140, -21], "900 K": [-567, -370, -183, -32]}, "c": {"300 K": [-420, -229, -78, -8], "600 K": [-512, -316, -138, -10], "900 K": [-563, -366, -178, -16]}}, "conductivity_over_relaxation_time_1e18_per_ohm_m_s": {"300 K": [0.047, 0.47, 4.3, 24], "600 K": [0.044, 0.43, 4.0, 22], "900 K": [0.039, 0.39, 3.6, 19]}, "conductivity_over_relaxation_time_by_axis_1e18_per_ohm_m_s": {"a": {"300 K": [0.046, 0.45, 4.1, 25], "600 K": [0.042, 0.42, 3.9, 22], "900 K": [0.038, 0.38, 3.5, 20]}, "c": {"300 K": [0.051, 0.51, 4.6, 24], "600 K": [0.047, 0.47, 4.3, 22], "900 K": [0.042, 0.42, 3.9, 19]}}, "fermi_level_above_the_conduction_band_bottom_eV": {"300 K": [-0.06, 0.01, 0.13, 0.47], "600 K": [-0.18, -0.06, 0.1, 0.45], "900 K": [-0.32, -0.14, 0.07, 0.42]}, "conductivity_mass_in_electron_masses": {"300 K": [0.59, 0.6, 0.66, 1.2], "600 K": [0.65, 0.65, 0.7, 1.3], "900 K": [0.72, 0.72, 0.78, 1.5]}, "seebeck_mass_in_electron_masses": {"300 K": [0.57, 0.57, 0.58, 0.39], "600 K": [0.58, 0.58, 0.59, 0.29], "900 K": [0.58, 0.58, 0.58, 0.3]}, "highest_power_factor_over_relaxation_time_1e10_W_per_m_K2_s": {"300 K": 3.0, "600 K": 7.8, "900 K": 12}, "doping_at_that_power_factor_per_cm3": {"300 K": 4e+19, "600 K": 9e+19, "900 K": 1e+20}, "seebeck_coefficient_at_that_power_factor_microvolt_per_K": {"300 K": -136, "600 K": -144, "900 K": -159}, "gap_of_these_bands_eV": 4.16}, "ground_state": {"method": "r²SCAN+rVV10", "program": "dft", "energy_above_hull_meV_per_atom": 28, "magnetic_order": "none"}, "notes_on_the_results": {"notes": ["The bands have a gap of 4.16 eV, against a gap of 4.19 eV without spin–orbit coupling.", "Within 0.3 eV of their bottom, the conduction bands have minima at Γ (one valley)."]}, "run_times": {"this_property": ["r²SCAN single point, 2 runs (18 atoms): 10 s (16 k-points) and 22 s (75 k-points) on 4 vCPUs (AMD EPYC).", "r²SCAN single point with band energies (18 atoms, 16 k-points, bands at 37 k-points): 17 s on 16 vCPUs (AMD EPYC).", "r²SCAN single point with band energies (18 atoms, 16 k-points, bands at 17 k-points): 17 s on 4 vCPUs (AMD EPYC).", "r²SCAN+SOC single point with band energies, 3 runs (18 atoms, 16 k-points): from 13 s (bands at 16 k-points) to 72 s (bands at 61 k-points) on 16 vCPUs, summing to 1.8 min.", "BoltzTraP2, band interpolation and Boltzmann transport (18 atoms, 14 bands, 61 irreducible k-points): 3 s on 4 vCPUs (Intel Xeon).", "BoltzTraP2, band interpolation and search for valleys (18 atoms, 14 bands, 61 irreducible k-points): 2 s on 4 vCPUs (Intel Xeon).", "Together these used 36 vCPU-minutes."]}}